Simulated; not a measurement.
{"formula": "Ir(SO4)2", "space_group": "C2/m", "property": "dielectric response", "method": {"name": "PBEsol+U (U = 2.5 eV on Ir) perturbation theory, at 0 K, in its magnetic order", "program": "dft", "known_error": "In our tests of PBEsol on magnetic insulators, nearly all with a U, the electronic permittivity was typically 17% above the measured one (17 crystals, whose mean errors ran from 5 to 40%), and the static one typically 15% off, mostly too high, and at worst by about 43% (19, many measured at room temperature), but no tested crystal was made of layers or chains or had a moment on a 4d or 5d metal."}, "notes": ["The indices and the reflectance, at normal incidence, hold well below the gap and above the vibrations, and the polarisability is by Clausius and Mossotti's relation. A single permittivity is a mean over directions, and the single index and the reflectance follow from the mean electronic permittivity. The principal indices are listed lowest first, and the birefringence is their spread.", "Tensors have x along a and y in the plane of a and b, and a Born tensor is that of the atom at its site's listed position, with a row for each direction of the field. An element's sites are numbered in the structure's order.", "The listed frequencies are harmonic, at Γ and transverse, with each degenerate set given once, and a negative one is imaginary. Stability away from Γ wasn't calculated.", "The values leave out spin–orbit coupling.", "The remaining notes are on the crystal's structure and ground state.", "Without a U, the gap in r²SCAN+rVV10 of a compound with moments on an open d shell can be several times too narrow.", "The magnetic orders were compared without spin–orbit coupling, which is strong on Ir, and can change which is lowest.", "r²SCAN+rVV10 can choose the wrong magnetic order, or give one to a crystal that really has none."], "caution": "Some of these results are doubtful; see the notes after them.", "structure": {"cell": {"a": 9.508, "b": 6.606, "c": 4.564, "beta": 100.96}, "sites": [["Ir", "2a", 0, 0, 0], ["S", "4i", 0.1981, 0, 0.6572], ["O", "4i", 0.1717, 0, 0.3186], ["O", "4i", 0.3482, 0, 0.76], ["O", "8j", 0.1161, 0.175, 0.7658]], "relaxed_in": "r²SCAN+rVV10", "starting_structure": "a calculated one from the Alexandria database"}, "values": {"static_permittivity": null, "electronic_permittivity": 3.52, "ionic_permittivity": null, "refractive_index": 1.88, "principal_refractive_indices": [1.381, 1.748, 2.369], "birefringence": 0.988, "reflectance_below_the_gap": 0.093, "electronic_polarisability_Å3_per_formula_unit": 19.4, "static_permittivity_tensor": null, "electronic_permittivity_tensor": [[3.07, 0, -0.16], [0, 1.91, 0], [-0.16, 0, 5.6]], "born_charges_e": [{"site": "Ir", "mean": 3.13, "tensor": [[3.1, 0, -0.51], [0, 0.75, 0], [0.04, 0, 5.54]]}, {"site": "S", "mean": 3.64, "tensor": [[3.38, 0, 0.07], [0, 1.45, 0], [-1.65, 0, 6.09]]}, {"site": "O1", "mean": -1.73, "tensor": [[-1.04, 0, -0.79], [0, -0.27, 0], [-1.13, 0, -3.88]]}, {"site": "O2", "mean": -1.08, "tensor": [[-1.56, 0, -0.14], [0, -0.47, 0], [0.12, 0, -1.2]]}, {"site": "O3", "mean": -1.2, "tensor": [[-1.16, -0.01, 0.56], [0.01, -0.54, 0.02], [1.32, -0.07, -1.89]]}], "infrared_active_frequencies_cm-1": [127, 200, 233, 266, 369, 392, 399, 536, 545, 579, 653, 874, 882, 904, 1317], "permittivity_that_each_adds": null, "other_optical_frequencies_cm-1": [-229, 55, 152, 220, 251, 312, 315, 483, 534, 567, 661, 808, 876, 946, 1340], "highest_polar_longitudinal_frequency_cm-1": 1352}, "ground_state": {"method": "r²SCAN+rVV10", "program": "dft", "energy_above_hull_meV_per_atom": 20, "magnetic_order": "antiferromagnetic"}, "notes_on_the_results": {"notes": ["In r²SCAN+rVV10 the gap is under 0.3 eV, so the crystal was relaxed again in PBEsol+U, with a U of 2.5 eV on Ir. These results are for that crystal, and the structure that is given is the one from which it began. The new cell is 26.2% larger, and its gap on the k-mesh is 0.65 eV.", "The least direct gap is only 0.65 eV in PBEsol+U, whose gaps are usually too narrow, so the electronic permittivity and the figures that grow with it may be too large. In our tests r²SCAN's ε∞ was 7% above measurement in GaAs, but 29% in Cu₂O, whose band edge has d states.", "The static permittivity is too unsure to count as a result. A vibration at Γ is imaginary, at 229i cm⁻¹, so in PBEsol+U the crystal would distort, unless zero-point motion or heat holds it. The ions' response holds only at a minimum. Moving the atoms along the vibration at 229i cm⁻¹ would lower the space group to P-1. As calculated, the static permittivity would be 2.07 along b, and from 3.64 to 10.9 in the plane of a and c, with a mean of 5.55.", "The lowest optical vibration's kinetic energy is 85% O and 15% S, and the highest one's 58% O and 42% S.", "By site, the lowest vibration's kinetic energy is 48% O3, 19% O1, 17% O2 and 15% S.", "In PBEsol+U the crystal relaxed again to an a axis 38% longer than the given structure's. So the given structure's own values may differ.", "With so narrow a gap the electronic permittivity can be far off.", "The structure's symmetry forbids piezoelectricity."]}, "run_times": {"this_property": ["PBEsol+U single point, 6 runs (22 atoms, spin-polarised): from 7 s (24 k-points, light settings) to 15 s (36 k-points) on 4 vCPUs (Intel Xeon), summing to 70 s.", "PBEsol+U single point (22 atoms, 192 k-points, spin-polarised): 19 s on 16 vCPUs (Intel Xeon).", "PBEsol+U search for the lowest filling of the orbitals, 2 runs (22 atoms, 12 k-points, spin-polarised, light settings): 11 to 39 s each on 4 vCPUs (Intel Xeon).", "PBEsol+U relaxation, 3 runs (22 atoms, spin-polarised): from 16 s (60 k-points, 2 steps) to 74 s (72 k-points, 19 steps) on 16 vCPUs, summing to 1.8 min.", "PBEsol+U single point with band energies, 2 runs (22 atoms, 108 k-points, spin-polarised): 15 s (bands at 24 k-points) and 44 s (bands at 112 k-points) on 16 vCPUs (Intel Xeon).", "PBEsol+U DFPT Γ-point phonons, permittivity and Born charges with their ground state (22 atoms, 108 k-points, further k-points of its own for the field's response, spin-polarised): 6.7 min on 16 vCPUs (Intel Xeon).", "Together these used 2.7 vCPU-hours."]}}